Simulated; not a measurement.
{"formula": "As2Se2S", "space_group": "C2/m", "property": "electric field gradients and quadrupole couplings", "method": {"name": "r²SCAN+rVV10", "program": "dft", "known_error": "In our tests on 74 crystals, 83 quadrupole couplings of various elements lay typically 10% from the measured ones, and within 25% four times in five, though small ones can be far off."}, "notes": ["The gradients are for atoms at rest. Vzz is the tensor's principal value of largest size. A coupling is the size of eQVzz/h, for the isotope's tabulated quadrupole moment Q (Stone, IAEA, INDC(NDS)-0833, 2021). A site's number counts its element's sites in the structure's order."], "caution": "The crystal's structure or ground state is in some doubt; see the notes after the results.", "values": {"sites": {"As1": {"Vzz_1e21_V_per_m2": -8.69, "asymmetry": 0.08, "Vzz_axis": "at 51° to its shortest bond (to Se)", "isotope": "75As", "quadrupole_coupling_size_MHz": 65.4, "highest_NQR_line_MHz": 32.7}, "As2": {"Vzz_1e21_V_per_m2": -6.59, "asymmetry": 0.33, "Vzz_axis": "at 14° to its shortest bond (to S)", "isotope": "75As", "quadrupole_coupling_size_MHz": 49.6, "highest_NQR_line_MHz": 25.2}, "Se1": {"Vzz_1e21_V_per_m2": 14.2, "asymmetry": 0.04}, "Se2": {"Vzz_1e21_V_per_m2": -33.1, "asymmetry": 0.41}, "S": {"Vzz_1e21_V_per_m2": 7.52, "asymmetry": 0.58, "isotope": "33S", "quadrupole_coupling_size_MHz": 12.6, "highest_NQR_line_MHz": 6.66}}}, "structure": {"cell": {"a": 20.328, "b": 3.684, "c": 6.697, "beta": 108.7}, "sites": [["As", "4i", 0.1452, 0, 0.3189], ["As", "4i", 0.3272, 0, 0.1258], ["Se", "4i", 0.0879, 0, 0.9375], ["Se", "4i", 0.4243, 0, 0.597], ["S", "4i", 0.2545, 0, 0.7811]], "relaxed_in": "r²SCAN+rVV10", "starting_structure": "a calculated one from the Alexandria database"}, "ground_state": {"method": "r²SCAN+rVV10", "program": "dft", "energy_above_hull_meV_per_atom": 39, "magnetic_order": "none"}, "notes_on_the_results": {"notes": ["By Löwdin's projections, As1's p orbital along the axis of Vzz holds 1.01 electrons, and the two across it 0.88 each on average; As2's p orbital along the axis of Vzz holds 0.90 electrons, and the two across it 0.88 each on average. These counts move charge from anions to cations, so they compare only between sites with like neighbours, and to about 0.03 electron. In our tests an imbalance of under 0.2 electron followed the gradient poorly.", "The remaining notes are on the crystal's structure and ground state.", "The crystal's relaxation moved far from the starting structure.", "Another structure of this formula, one from our own calculations in space group P1, whose strongest bonds, judged by their lengths, form layers, lies 38 meV per atom below the crystal.", "At its size, the gap in r²SCAN+rVV10 is typically 20 to 40% too narrow, by our tests, and can be under half the real one."]}, "run_times": {"this_property": ["r²SCAN+rVV10 single point with electric field gradients (10 atoms, 160 k-points): 53 s on 4 vCPUs (Intel Xeon).", "r²SCAN+rVV10 single point (10 atoms, 160 k-points): 65 s on 4 vCPUs (Intel Xeon).", "Together these used 7.9 vCPU-minutes."]}}